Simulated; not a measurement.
{"material": "amorphous SiO₂/largely crystalline HfO₂ with an oxide layer of 50% Al and 50% Be, at 3.6×10¹⁴ cations/cm²", "family": "thinner and thicker dipole layers between amorphous silica and largely crystalline hafnia", "design": {"dopant": "Be", "codopant": "Al", "share": 50, "cations": 4}, "added_cations_1e14_per_cm2": {"Al": 1.81, "Be": 1.81}, "method": "Learned potentials made this structure. NEP89 quenched the two films, and PET-MAD relaxed them, and then, with every mass set to 25 u, melted the middle of the stack at 5000 K, held it at 3200 K for 4.5 ps, cooled it to 1400 K in 9 ps and then to 100 K, and relaxed it. r²SCAN at 500 eV (PAW, Γ point, dipole correction) then relaxed it for up to 12 steps, towards 0.12 eV/Å. Atoms tagged 0 stayed where the potentials put them, and those tagged 2 moved as one body. The undoped stacks' and crystalline oxides' values were calculated beforehand in the DFT code, with the same PAW files. A threshold shift is the vacuum step of a blank, which is the same stack with a layer of HfO₂, less this stack's. The blank's layer has as many cations as this one. What HSE06 adds to the blank is taken from a blank with eight. No cell was tested for whether bonds still join the silica to the hafnia.", "check_against_measurements": "At this dose the method failed its check. With La, Al and Y, mean shifts from the blank were 0.165 V off, where predicting no shift gives 0.166, though the three came out in the measured order. From the stack with no layer, which wasn't the check's zero, they were 0.05 V off. The measured values were interpolated or scaled from other doses, and the other elements and quantities are unchecked at this one. Measured with Al alone, in other stacks: +40 mV for each 10¹⁴/cm² (Suarez-Segovia et al., IEEE Electron Device Letters), and +0.12 V for 0.56 nm of its oxide (Zheng et al., IEEE Transactions on Electron Devices, 2022). No measured shift was compared for Be.", "limits": "There is no silicon channel, gate metal or fixed charge, and the layer was put at the interface by hand. The potentials have no explicit long-range electrostatics. PET-MAD's energies favour large dipoles more than r²SCAN's do, so it probably exaggerates differences between layers. The slab's free faces can set its gap. The melt's height is fixed by an assumed volume for each oxide, which the added thickness mostly repeats.", "note": "This is one small glass. Its step scatters from glass to glass by 0.6 to 1.2 V, depending on the layer, so only the mean of many is a prediction. A state's shares are as the DFT code divides it among the atoms, and another division would give other shares.", "zero_of_the_shifts": "The blank only adds HfO₂ to HfO₂, which should shift nothing, yet its vacuum step lies 0.21 ± 0.05 V from that of the stack with no layer, for an unknown cause. So the zero of these shifts is unsure by about that much, and those from the blank were mostly more negative than the measured ones.", "threshold_shift_of_all_cells_V": {"mean": 0.135, "standard_error": 0.071, "cells": 126, "mean_from_the_stack_with_no_layer": 0.341}, "r2SCAN": {"vacuum_step_hafnia_less_silica_eV": -2.754, "slab_gap_eV": 3.73, "highest_filled_state_shares": {"Si": 0.04, "O": 0.94, "Hf": 0.0, "Al": 0.0, "Be": 0.02}, "lowest_empty_state_shares": {"Si": 0.0, "O": 0.39, "Hf": 0.61, "Al": 0.0, "Be": 0.0}, "threshold_shift_V": 0.819, "largest_force_left_eV_per_angstrom": 0.06, "dopants": {"Al": {"effective_coordination_number": 4.4, "oxygen_bond_angstrom": 1.808, "share_of_its_oxygens_on_Si": 0.33, "share_of_its_oxygens_on_Hf": 0.89}, "Be": {"effective_coordination_number": 2.79, "oxygen_bond_angstrom": 1.543, "share_of_its_oxygens_on_Si": 1.0, "share_of_its_oxygens_on_Hf": 0.17}}, "Si_O_Si_bridges": 42, "oxygens_on_one_Si": 12, "O_O_bonds": 0}, "structure_from_the_learned_potentials": {"cell_angstrom": [10.5, 10.5, 27.0], "elements": "Si O O O O Si Si O O O Si O Si O O Si Si O Si Si O O O O O O O Si O O Si O O O O O O O Si O Si Si O O Si O Si O O O O Si O O O O Si O O O Si O O Si O O Si O O Si Si Si O Hf Hf O O O O O O O O Hf O Hf O O O O O Hf O Hf O Hf O O O O O Hf Hf O O Hf Hf O O O O O Hf Hf O O O O Hf Hf O O O O Hf Hf O O O O Hf Hf O O Hf Hf O Hf Hf O O O Hf O O Al Be O O O Be O Al", "tags": "000001011011011100101010101100101100001101100101011011011110000110100100221222121111112221212121122121112212111222111122122112111222222112212211111111111", "positions_angstrom": [[2.89, 8.423, 5.651], [7.888, 6.806, 5.999], [8.286, 2.009, 6.977], [9.665, 8.575, 5.503], [4.387, 8.602, 5.076], [10.225, 1.8, 13.881], [6.776, 9.222, 8.532], [3.972, 3.137, 9.793], [1.874, 5.099, 13.604], [8.072, 8.752, 7.669], [0.269, 9.71, 12.192], [9.476, 4.601, 10.751], [1.938, 3.24, 6.718], [7.252, 0.068, 9.236], [7.252, 7.376, 12.173], [8.681, 5.609, 9.752], [1.843, 8.073, 8.192], [3.144, 2.26, 6.238], [7.229, 7.178, 10.551], [1.388, 6.0, 6.193], [6.225, 2.118, 10.407], [4.971, 0.527, 5.486], [1.862, 9.424, 12.222], [1.742, 9.541, 5.294], [7.061, 5.606, 10.144], [8.966, 5.626, 8.187], [8.839, 7.19, 10.207], [9.191, 4.031, 12.254], [0.643, 9.047, 7.651], [0.4, 2.81, 6.414], [10.346, 1.284, 10.092], [2.182, 4.626, 5.955], [4.286, 9.115, 11.329], [8.981, 2.35, 14.861], [7.006, 9.18, 5.241], [5.868, 2.868, 5.93], [1.496, 6.551, 7.724], [10.315, 5.756, 5.895], [2.824, 8.503, 11.269], [6.329, 8.14, 9.657], [8.16, 8.385, 6.074], [7.288, 0.907, 10.637], [8.805, 1.637, 10.639], [10.125, 0.452, 6.023], [8.85, 5.644, 6.564], [1.241, 2.163, 10.391], [0.329, 9.528, 6.113], [2.2, 8.321, 9.737], [4.987, 1.571, 7.989], [10.228, 2.846, 12.62], [4.067, 4.862, 12.544], [9.874, 1.693, 6.995], [0.047, 10.311, 10.696], [6.758, 10.448, 11.808], [2.157, 7.042, 5.216], [8.012, 5.774, 15.906], [6.546, 7.549, 13.744], [2.043, 4.572, 10.834], [10.012, 8.341, 12.461], [5.635, 9.435, 7.406], [4.702, 1.822, 6.397], [6.578, 3.609, 8.292], [3.113, 8.473, 7.268], [2.603, 5.398, 12.101], [0.224, 6.46, 15.73], [1.97, 3.516, 8.303], [2.327, 3.288, 9.856], [10.328, 1.296, 8.48], [8.047, 4.34, 6.1], [5.423, 2.669, 9.138], [7.188, 3.207, 6.822], [5.518, 9.542, 5.792], [3.569, 2.165, 20.097], [0.068, 0.695, 21.49], [1.837, 7.516, 16.519], [7.065, 2.165, 20.101], [5.314, 4.652, 21.867], [5.32, 7.093, 21.918], [5.014, 0.516, 16.917], [5.321, 9.902, 21.863], [1.154, 1.914, 14.648], [7.643, 3.776, 12.607], [8.856, 9.16, 18.171], [3.608, 9.816, 17.688], [7.393, 1.225, 17.07], [0.119, 5.027, 17.834], [0.066, 4.693, 19.91], [0.063, 7.416, 20.104], [0.074, 9.944, 19.906], [7.285, 3.544, 16.402], [1.821, 9.899, 21.861], [4.154, 4.883, 14.477], [3.566, 4.693, 19.911], [3.611, 4.887, 17.737], [0.067, 2.167, 20.104], [7.317, 5.136, 17.761], [2.091, 0.7, 17.523], [3.567, 7.414, 20.107], [8.815, 4.652, 21.865], [9.015, 6.363, 18.028], [7.071, 7.412, 20.098], [1.612, 2.363, 16.5], [8.873, 7.651, 16.294], [1.857, 6.103, 18.013], [1.821, 1.841, 21.913], [3.57, 0.695, 21.488], [5.565, 2.383, 16.56], [8.813, 7.097, 21.924], [5.982, 6.039, 14.193], [10.219, 1.436, 17.1], [8.959, 3.62, 18.165], [3.573, 9.939, 19.906], [7.067, 5.946, 21.494], [8.815, 3.282, 20.392], [5.179, 3.277, 18.247], [1.785, 8.732, 18.272], [5.264, 8.81, 18.348], [9.469, 5.091, 13.552], [7.066, 0.697, 21.492], [8.816, 8.532, 20.389], [5.567, 3.443, 14.686], [1.814, 4.649, 21.866], [8.821, 9.905, 21.857], [5.432, 5.717, 17.602], [7.412, 4.415, 14.476], [1.816, 8.53, 20.389], [0.382, 4.019, 16.055], [3.227, 8.79, 16.09], [3.237, 5.985, 15.915], [5.315, 1.845, 21.92], [5.316, 3.284, 20.392], [5.32, 8.53, 20.39], [1.811, 7.091, 21.919], [7.068, 9.942, 19.909], [0.062, 5.945, 21.495], [6.882, 9.878, 17.727], [1.755, 3.555, 18.244], [1.818, 3.283, 20.39], [3.564, 5.944, 21.497], [8.118, 7.747, 14.278], [8.815, 1.845, 21.919], [7.068, 4.69, 19.91], [0.208, 10.125, 17.808], [3.516, 3.362, 16.182], [5.571, 8.75, 13.589], [0.404, 5.113, 14.597], [8.727, 7.837, 12.864], [0.128, 8.856, 16.269], [10.184, 0.301, 13.284], [7.127, 8.545, 16.381], [5.492, 9.558, 12.2], [2.654, 6.971, 11.859], [8.733, 2.352, 16.702]]}, "structure_after_r2SCAN": {"cell_angstrom": [10.5, 10.5, 27.0], "elements": "Si O O O O Si Si O O O Si O Si O O Si Si O Si Si O O O O O O O Si O O Si O O O O O O O Si O Si Si O O Si O Si O O O O Si O O O O Si O O O Si O O Si O O Si O O Si Si Si O Hf Hf O O O O O O O O Hf O Hf O O O O O Hf O Hf O Hf O O O O O Hf Hf O O Hf Hf O O O O O Hf Hf O O O O Hf Hf O O O O Hf Hf O O O O Hf Hf O O Hf Hf O Hf Hf O O O Hf O O Al Be O O O Be O Al", "tags": "000001011011011100101010101100101100001101100101011011011110000110100100221222121111112221212121122121112212111222111122122112111222222112212211111111111", "positions_angstrom": [[2.89, 8.423, 5.651], [7.888, 6.806, 5.999], [8.286, 2.009, 6.977], [9.665, 8.575, 5.503], [4.387, 8.602, 5.076], [10.533, 1.907, 13.83], [6.776, 9.222, 8.532], [4.019, 3.144, 9.782], [2.163, 5.149, 13.555], [8.072, 8.752, 7.669], [0.467, 9.779, 12.174], [9.699, 4.66, 10.686], [1.938, 3.24, 6.718], [7.274, 0.055, 9.254], [7.405, 7.509, 12.122], [8.809, 5.643, 9.754], [1.843, 8.073, 8.192], [3.144, 2.26, 6.238], [7.337, 7.202, 10.52], [1.388, 6.0, 6.193], [6.272, 2.12, 10.392], [4.971, 0.527, 5.486], [2.054, 9.483, 12.194], [1.742, 9.541, 5.294], [7.211, 5.606, 10.223], [8.966, 5.626, 8.187], [8.948, 7.236, 10.174], [9.46, 4.103, 12.196], [0.643, 9.047, 7.651], [0.4, 2.81, 6.414], [10.409, 1.306, 10.078], [2.182, 4.626, 5.955], [4.428, 9.165, 11.252], [9.319, 2.476, 14.808], [7.006, 9.18, 5.241], [5.868, 2.868, 5.93], [1.496, 6.551, 7.724], [10.315, 5.756, 5.895], [2.966, 8.546, 11.207], [6.377, 8.101, 9.636], [8.16, 8.385, 6.074], [7.354, 0.931, 10.624], [8.875, 1.643, 10.648], [10.125, 0.452, 6.023], [8.85, 5.644, 6.564], [1.305, 2.176, 10.374], [0.329, 9.528, 6.113], [2.249, 8.338, 9.729], [4.987, 1.571, 7.989], [10.49, 2.916, 12.543], [4.316, 4.936, 12.415], [9.874, 1.693, 6.995], [0.162, 10.346, 10.69], [6.859, 10.499, 11.831], [2.157, 7.042, 5.216], [8.351, 5.99, 15.787], [6.733, 7.693, 13.687], [2.163, 4.594, 10.826], [10.22, 8.405, 12.445], [5.635, 9.435, 7.406], [4.702, 1.822, 6.397], [6.578, 3.609, 8.292], [3.113, 8.473, 7.268], [2.824, 5.44, 12.022], [0.563, 6.641, 15.609], [1.97, 3.516, 8.303], [2.384, 3.298, 9.837], [10.328, 1.296, 8.48], [8.047, 4.34, 6.1], [5.454, 2.661, 9.126], [7.188, 3.207, 6.822], [5.518, 9.542, 5.792], [3.953, 2.432, 19.971], [0.452, 0.962, 21.364], [2.2, 7.73, 16.351], [7.448, 2.432, 19.975], [5.698, 4.92, 21.74], [5.704, 7.361, 21.791], [5.39, 0.717, 16.8], [5.704, 10.169, 21.737], [1.476, 2.061, 14.568], [7.918, 3.862, 12.562], [9.232, 9.397, 18.064], [3.983, 10.016, 17.544], [7.745, 1.477, 17.001], [0.472, 5.276, 17.711], [0.45, 4.96, 19.784], [0.447, 7.683, 19.978], [0.458, 10.211, 19.779], [7.633, 3.767, 16.3], [2.205, 10.166, 21.735], [4.419, 4.98, 14.352], [3.95, 4.961, 19.785], [3.965, 5.112, 17.602], [0.45, 2.435, 19.977], [7.661, 5.364, 17.638], [2.462, 0.897, 17.373], [3.951, 7.681, 19.981], [9.198, 4.92, 21.739], [9.364, 6.604, 17.897], [7.455, 7.679, 19.972], [1.96, 2.567, 16.399], [9.215, 7.867, 16.148], [2.214, 6.344, 17.872], [2.205, 2.108, 21.787], [3.953, 0.962, 21.362], [5.931, 2.58, 16.444], [9.197, 7.364, 21.798], [6.23, 6.164, 14.126], [10.577, 1.656, 17.052], [9.32, 3.856, 18.056], [3.957, 10.206, 19.78], [7.451, 6.213, 21.368], [9.199, 3.55, 20.266], [5.54, 3.513, 18.118], [2.162, 8.946, 18.134], [5.642, 9.044, 18.234], [9.758, 5.2, 13.46], [7.45, 0.964, 21.366], [9.2, 8.8, 20.263], [5.888, 3.598, 14.595], [2.198, 4.916, 21.739], [9.205, 10.172, 21.731], [5.779, 5.961, 17.501], [7.699, 4.61, 14.383], [2.2, 8.797, 20.263], [0.675, 4.197, 15.97], [3.613, 8.982, 15.956], [3.58, 6.165, 15.771], [5.698, 2.113, 21.794], [5.7, 3.552, 20.266], [5.704, 8.798, 20.264], [2.194, 7.358, 21.793], [7.451, 10.209, 19.782], [0.446, 6.212, 21.369], [7.252, 10.123, 17.619], [2.124, 3.795, 18.123], [2.202, 3.55, 20.264], [3.948, 6.211, 21.371], [8.311, 7.916, 14.18], [9.199, 2.112, 21.793], [7.452, 4.957, 19.784], [0.58, 10.328, 17.678], [3.843, 3.558, 16.066], [5.683, 8.829, 13.561], [0.686, 5.263, 14.511], [8.888, 7.96, 12.754], [0.483, 9.059, 16.134], [10.458, 0.384, 13.292], [7.495, 8.79, 16.282], [5.599, 9.613, 12.162], [2.844, 7.019, 11.816], [9.1, 2.577, 16.622]]}, "run_times": ["melt and quench of 2 cells with the learned potential PET-MAD, 64 runs (153 atoms): 2,022 to 5,559 s each on 4 vCPUs (AMD EPYC, Intel Xeon).", "r²SCAN relaxation, 128 runs (153 atoms): 87 to 717 s each on 16 vCPUs (AMD EPYC, Intel Xeon).", "HSE06 single point, 4 runs (153 atoms): 352 to 826 s each on 16 vCPUs (AMD EPYC, Intel Xeon)."]}